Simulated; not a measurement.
{"formula": "NaCaSiO3(OH)", "space_group": "P2_1", "property": "point defect", "of": {"defect": "interstitial Si"}, "method": {"name": "r²SCAN supercell at one k-point, searched from several starting structures in PBEsol, relaxed in VASP, given its energies by single points in our DFT code, corrected for its size, and set against HSE06's band edges", "program": "VASP 6.6.1 for the supercells' structures, with our DFT code for their energies, our DFT code for the band edges and the permittivity, and pydefect 0.10.1 for the correction", "known_error": "This sort of defect wasn't checked systematically, but donors' levels deeper than 0.1 eV were 0.4 eV from measured ones on average, and anion vacancies' 0.6 eV; formation energies were 0.5 eV off for Schottky and Frenkel pairs, nearly all in halides, and a like calculation of neutral oxygen vacancies was 0.8 eV off. All those tests but the oxygen vacancies' had VASP's energies for the supercells, and not our DFT code's. The cells weren't relaxed again in our DFT code, which would usually change the energies only slightly. A capture's relaxation and emission peak are more sensitive to that."}, "notes": ["Charges from +4 to −2 were calculated, in a supercell of 96 atoms whose images lie 9.8 Å apart. There, at one mean-value k-point, away from Γ, VASP relaxed 26 defect structures with PBEsol, and then, with r²SCAN, the best at each charge that the defect held. A relaxation stops, often at its first step in the second functional, once it is predicted to gain under 4 meV more in the first or 8 meV in the second, and that gain is counted. One that runs out of steps may have up to 50 meV left. The size correction (after Kumagai and Oba) uses a static permittivity of 6.8 to 12.1 by axis.", "The remaining notes are on the crystal's structure and ground state.", "The gap in r²SCAN is typically 20 to 30% too narrow, by our tests."], "caution": "Some of these results are doubtful; see the notes after them.", "values": {"host_band_gap_eV": 6.29, "stable_charges": null, "transition_levels": [{"charges": "+4/+2", "above_valence_band_eV": 3.08, "below_conduction_band_eV": 3.22}, {"charges": "+2/0", "above_valence_band_eV": null, "below_conduction_band_eV": null}, {"charges": "0/-1", "above_valence_band_eV": null, "below_conduction_band_eV": null}, {"charges": "-1/-2", "above_valence_band_eV": 5.45, "below_conduction_band_eV": 0.84}], "formation_energy_with_fermi_level_at_valence_band_top_eV": {"+4": null, "+3": null, "+2": null, "0": null, "-1": 14.38, "-2": 19.83}, "formation_energy_with_fermi_level_in_mid_gap_eV": 8.22, "growth_for_these_energies": {"favours_the_defect": "most", "chemical_potentials_from_elements_at_0_K_eV": {"Si": -5.75}, "in_equilibrium_with": ["H₂ gas at 1000 K and 1 bar", "solid Na₂SiO₃ from the Materials Project", "solid Na₂Ca₃Si₃O₁₀ from the Materials Project", "solid NaCa₂Si₃O₈(OH) from the Materials Project"]}, "opposite_growth": {"chemical_potentials_from_elements_at_0_K_eV": {"Si": -7.76}, "in_equilibrium_with": ["O₂ gas at 1000 K and 1 bar", "solid Ca(OH)₂ from the Materials Project", "solid Na₂SiO₃ from the Materials Project", "solid Ca₂SiO₄ from the Materials Project"], "adds_to_formation_energy_eV": 2.02}, "unpaired_electrons": {"+4": 0, "+2": 0, "0": 0, "-1": 1, "-2": 0}, "capture_of_a_carrier": {"charge_before": -2, "captures": "hole", "zero_phonon_line_eV": 5.45, "relaxation_energy_eV": 1.45, "mean_phonon_energy_meV": 67, "huang_rhys_factor": 21.8, "classical_barrier_to_nonradiative_capture_eV": 2.76, "emission_peak_if_radiative_eV": 4.0, "emission_width_at_300_K_eV": 0.79}}, "structure": {"cell": {"a": 5.4, "b": 7.033, "c": 5.453, "beta": 116.46}, "sites": [["Na", "2a", 0.1376, 0, 0.2572], ["Ca", "2a", 0.504, 0.2516, -0.007], ["H", "2a", 0.4603, 0.268, 0.4639], ["Si", "2a", 0.1566, 0.5116, 0.3737], ["O", "2a", 0.1755, 0.0024, 0.802], ["O", "2a", 0.2651, 0.5047, 0.7032], ["O", "2a", 0.2885, 0.6928, 0.2884], ["O", "2a", 0.2888, 0.315, 0.2948]], "relaxed_in": "r²SCAN", "starting_structure": "a measured one from the Crystallography Open Database"}, "ground_state": {"method": "r²SCAN", "program": "our DFT code", "energy_above_hull_meV_per_atom": 0, "magnetic_order": "none"}, "notes_on_the_results": {"notes": ["Aligned by the mean electrostatic potential, HSE06's valence-band top lies 0.78 eV below r²SCAN's, and its conduction-band bottom 0.26 eV above r²SCAN's, whose gap is 5.25 eV with the supercell's settings. Unless it is said below, a deep level stays put while those edges move, so its depth changes by that edge's shift.", "The formation energies and levels are from single points in our DFT code with r²SCAN, at the same k-point, on the structures that VASP relaxed: the perfect cell's and the defect's at charges of +4, +3, +2, +1, 0, −1 and −2. The elements' energies are our DFT code's too, as the chemical potentials are. The structures, the spins, the orbitals that decide which states count and the relaxation that follows a capture are VASP's. So are r²SCAN's own gap and band edges above, and the energy by which the perfect crystal traps a carrier, which therefore compares only roughly with the energies here.", "The level (+4/+2) takes more than one electron at once, but a charge between may be stable, so a negative U isn't shown.", "At a charge of +2, it has 3 O at 1.75 Å, and one H atom has moved 2.2 Å away from it. At a charge of +4, it has 4 O at 1.62 to 1.67 Å, and one Ca atom has moved 1.1 Å away from it. At a charge of −1, with one unpaired electron and 56% of the atoms' spin on one Si, it has 1 H at 1.52 Å and 1 O at 1.76 Å, and one H atom has moved 1.8 Å off its site. At a charge of −2, it has 1 H at 1.52 Å and 1 O at 1.84 Å, and one H atom has moved 1.6 Å off its site.", "From its element at 0 K, whatever else that would form, it costs 5.75 eV less.", "At a charge of −2 the defect can capture a hole from the valence-band top, which frees 5.45 eV. The atoms then move, by 4.0 amu^½ Å in mass-weighted distance, and give 1.45 eV to phonons, so the emission peaks at 4.00 eV. Of that relaxation, 0.47 eV is the correction for the cell's size, mostly for the ions' polarisation beyond it. The motion and its forces are only those within the cell. By the forces that set off that motion, the phonons' mean energy is 67 meV, and so the Huang–Rhys factor is 22. That makes the band 0.73 eV wide at half its height in the cold, and 0.79 eV at 300 K. The two states' parabolas cross 2.8 eV up, which is the classical barrier to capture without light. Any error in HSE06's gap passes into these energies. Stiff modes rule the phonons' mean energy, so the Huang–Rhys factor is a lower bound. The hole is taken from its band's edge, though by this method it first traps itself in this crystal, by 1.17 eV, which would lower the zero-phonon line by as much. In our tests in GaN, this method's emission peaks were 0.15 to 0.9 eV too low.", "The closed shell at a charge of 0 came out unstable beside a stable open one, from whose structure it wasn't started. So a lower form or spin of it may have been missed, and its energy and levels aren't settled.", "These numbers aren't settled, and are only for information. The charges that came out stable are +4, +2, −1 and −2. With the Fermi level at the valence-band top, the formation energy came out at 11.71 eV at a charge of 0.", "With the Fermi level at the valence-band top, the formation energy is 8.16 eV at a charge of +1. By these runs that charge is never stable.", "H₂ and O₂ are taken as no richer than at 1000 K and 1 bar, and all else is at 0 K. With the Fermi level near enough to the valence-band top its energy is below zero, so it would form until it had pushed the Fermi level back.", "The size correction reaches 3.6 eV, so the energy at a charge of +4 and +3 is less sure. Its structure at a charge of 0 isn't described here, and may differ by bonds that are broken or made. Each charge's spin was chosen at a k-point that splits degenerate levels, and in PBEsol unless another came close there, so a higher one may be the true one. Only its likeliest places were calculated, so a lower one may have been missed. At a charge of +2 it has pushed one H so far that it may have taken that atom's site, and left that atom as the interstitial. The two may then cost less apart. Only the nearest neighbours are listed, so longer bonds may be left out. HSE06 often makes so wide a gap too narrow, by a few tenths of an eV or, in the widest, by over 2 eV, so levels may lie further from one edge or both than is given, and one just inside the true gap may be missed. The edges' error also passes into the formation energies of charged states, and of those with a shallow or localised carrier.", "At one or more charges, the potentials at the distant atoms, on which the correction for the supercell's size is aligned, disagree among themselves. So that correction is unusually uncertain there, and the values that it's likeliest to spoil aren't given."]}, "run_times": {"this_property": ["Our DFT code, r²SCAN single point (16 atoms, 48 k-points): 11 s on 4 vCPUs (Intel Xeon Platinum 8488C).", "Our DFT code, HSE06 single point with band energies (16 atoms, 32 k-points, bands at 1 k-point): 38 s on 16 vCPUs (AMD EPYC).", "Our DFT code, r²SCAN single point with band energies (16 atoms, 96 k-points, bands at 4 k-points): 22 s on 4 vCPUs (AMD EPYC).", "Our DFT code, r²SCAN DFPT Γ-point phonons, permittivity and Born charges with their ground state (16 atoms, 48 k-points, further k-points of its own for the field's response): 29 s on 16 vCPUs (AMD EPYC).", "pydefect, finite-size charge corrections, 30 runs: 2 to 5 s each on 4 vCPUs, summing to 76 s.", "Our DFT code, r²SCAN single point, 8 runs (1 k-point): from 20 s (97 atoms, charged cell) to 46 s (97 atoms, spin-polarised, charged cell) on 4 vCPUs (Intel Xeon), summing to 4.3 min.", "Its runs, timed or not, include those on the perfect crystal, and any on an element, but not those behind its hull of competing phases."]}}